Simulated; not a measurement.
{"formula": "Na2S·5H2O", "space_group": "Cmcm", "property": "Seebeck coefficient against doping and temperature", "of": {"carriers": "holes"}, "method": {"name": "Boltzmann equation at a constant relaxation time, on HSE06's bands with spin–orbit coupling, as our own script fitted them to its levels and r²SCAN's", "program": "The DFT code and BoltzTraP2 26.3.1", "known_error": "In our only tests with gaps over 1 eV in r²SCAN, on three oxides and TiCoSb, whose gaps reach 2.2 eV, it fell short of all 14 measured coefficients, typically by a third. Our checks add no k-points between the lines that a note describes, so a value can occasionally be off by several times what they show, above all where many bands cross near an edge, as in a supercell."}, "notes": ["Each mass is that of one parabolic band with as many holes and the same conductivity or Seebeck coefficient.", "While one sign of carrier conducts, the coefficient depends on how the relaxation time changes with energy, and not on its length. The second set of values has scattering in proportion to the density of states, which in doped crystals missed measurements by more, nearly always falling short, and sometimes had the wrong sign.", "Doping only moves the Fermi level in the static crystal's bands, which is crude at 10²¹ per cm³. Phonon drag and polarons are left out, and whether the crystal can be so doped or so heated isn't calculated.", "The remaining notes are on the crystal's structure and ground state.", "The gap in r²SCAN+rVV10 is typically 20 to 30% too narrow, by our tests."], "caution": "Some of these results are doubtful; see the notes after them.", "values": {"net_doping_per_cm3": [1e+18, 1e+19, 1e+20, 1e+21], "seebeck_coefficient_microvolt_per_K": {"300 K": [778, 580, 382, 185], "600 K": [828, 629, 431, 231], "900 K": [851, 653, 454, 255]}, "seebeck_coefficient_with_scattering_by_density_of_states_microvolt_per_K": {"300 K": [754, 556, 358, 167], "600 K": [809, 610, 412, 213], "900 K": [840, 642, 443, 244]}, "seebeck_coefficient_by_axis_microvolt_per_K": {"a": {"300 K": [789, 591, 392, 193], "600 K": [823, 625, 426, 225], "900 K": [842, 644, 445, 244]}, "b": {"300 K": [701, 502, 304, 108], "600 K": [792, 594, 396, 206], "900 K": [862, 663, 465, 274]}, "c": {"300 K": [770, 571, 373, 178], "600 K": [839, 640, null, null], "900 K": [null, null, null, null]}}, "conductivity_over_relaxation_time_1e18_per_ohm_m_s": {"300 K": [0.0048, 0.048, 0.47, 4.6], "600 K": [0.0036, 0.036, 0.36, 3.5], "900 K": [0.0028, 0.028, 0.28, 2.6]}, "conductivity_over_relaxation_time_by_axis_1e18_per_ohm_m_s": {"a": {"300 K": [0.0089, 0.089, 0.89, 8.9], "600 K": [0.007, 0.07, 0.69, 6.6], "900 K": [0.0051, 0.051, 0.51, 4.9]}, "b": {"300 K": [0.00072, 0.0071, 0.069, 0.49], "600 K": [0.00033, 0.0033, 0.032, 0.28], "900 K": [0.00024, 0.0024, 0.024, 0.22]}, "c": {"300 K": [0.0047, 0.047, 0.46, 4.3], "600 K": [0.0036, 0.036, null, null], "900 K": [null, null, null, null]}}, "fermi_level_below_the_valence_band_top_eV": {"300 K": [-0.18, -0.12, -0.06, 0.01], "600 K": [-0.4, -0.29, -0.17, -0.04], "900 K": [-0.65, -0.47, -0.29, -0.11]}, "conductivity_mass_in_electron_masses": {"300 K": [5.9, 5.9, 5.9, 6.2], "600 K": [7.8, 7.8, 7.8, 8.2], "900 K": [10, 10, 10, 11]}, "seebeck_mass_in_electron_masses": {"300 K": [9.1, 9.1, 9.0, 8.4], "600 K": [6.6, 6.6, 6.6, 6.3], "900 K": [5.3, 5.3, 5.3, 5.1]}, "highest_power_factor_over_relaxation_time_1e10_W_per_m_K2_s": {"300 K": 16, "600 K": 18, "900 K": 17}, "doping_at_that_power_factor_per_cm3": {"300 K": 1e+21, "600 K": 1e+21, "900 K": 1e+21}, "seebeck_coefficient_at_that_power_factor_microvolt_per_K": {"300 K": 185, "600 K": 231, "900 K": 255}, "gap_of_these_bands_eV": 4.74}, "structure": {"cell": {"a": 6.375, "b": 12.357, "c": 8.562}, "sites": [["Na", "4a", 0, 0, 0], ["Na", "4c", 0, 0.4546, 0.25], ["O", "4c", 0, 0.0919, 0.25], ["O", "16h", 0.2404, 0.3774, 0.074], ["H", "8g", 0.1237, 0.1386, 0.25], ["H", "16h", 0.1725, 0.3512, 0.5218], ["H", "16h", 0.1863, 0.1848, 0.6206], ["S", "4c", 0, 0.6867, 0.25]], "relaxed_in": "r²SCAN+rVV10", "starting_structure": "a measured one from the Crystallography Open Database"}, "ground_state": {"method": "r²SCAN+rVV10", "program": "dft", "energy_above_hull_meV_per_atom": 0, "magnetic_order": "none"}, "notes_on_the_results": {"notes": ["The holes are so heavy that they may hop rather than move in bands, which the calculation assumes.", "The bands are r²SCAN's, corrected by a fit to HSE06's own levels at 38 k-points. Near the edges the fit misses a point that is left out of it by about 1 meV, on average.", "The bands have a gap of 4.74 eV, against a gap of 4.02 eV in r²SCAN with spin–orbit coupling.", "Within 0.3 eV of their top, the valence bands have maxima at Γ (one valley), at the zone-boundary point k = (0, 0, 0.5) (one valley, shared by 2 bands, 0.14 eV lower) and at the zone-boundary point k = (0.5, 0.5, 0.5) (2 valleys, 0.22 eV lower). Here k is in the reciprocal axes of the conventional cell. Valleys with a barrier of under 15 meV between them count as one. Where two bands cross, the interpolation can make the crossing look like a valley.", "The sums count the calculated bands' states within 1.2 eV of the band edges, with BoltzTraP2's limit on the Fermi function's argument (fd._FD_XMAX) set to 60. For the second set, our script finds the mean squared velocity at each energy in bins of 0.005 meV, on up to eight randomly shifted k-meshes.", "BoltzTraP2 interpolated the bands from 276 k-points that symmetry leaves distinct, and misses further points near the edges by about 1 meV. The crystal's lattice planes lie up to 8.6 Å apart, so each k-point near a band edge was put on a line of 16 across the zone, at right angles to those planes. As a check, the sums were repeated with lines of half as many, and with a Fourier series that is smoother from one line to the next, each time with other random shifts. That changes the given tables of Seebeck coefficients and conductivities by 5% or less, with a coefficient's size taken as at least 86 μV/K and at most 500. Any that it changes by over 5%, or doesn't give, is null, as is an axis's coefficient wherever its conductivity is. So is any mass or power factor that rests on one, or itself changes by over 10%, or whose best doping isn't settled.", "The values without an axis are for grains of all orientations side by side. It can conduct under 5% as well along b as it does at best, so the coefficient there is of little use.", "The highest power factor is sought among the dopings of 10¹⁷ to 10²¹ per cm³ that give the coefficient the carriers' own sign, and leave the Fermi level within 0.5 eV of the gap. At 300, 600 and 900 K it is still rising at one of those limits."]}, "run_times": {"this_property": ["r²SCAN single point (36 atoms, 36 k-points): 9 s on 4 vCPUs (AMD EPYC).", "r²SCAN single point (36 atoms, 144 k-points): 8 s on 16 vCPUs (AMD EPYC).", "r²SCAN single point with band energies (36 atoms, 36 k-points, bands at 48 k-points): 8 s on 16 vCPUs (AMD EPYC).", "r²SCAN single point with band energies (36 atoms, 36 k-points, bands at 8 k-points): 10 s on 4 vCPUs (AMD EPYC).", "r²SCAN+SOC single point with band energies, 5 runs (36 atoms, 36 k-points): from 9 s (bands at 8 k-points) to 75 s (bands at 34 k-points) on 16 vCPUs (Intel Xeon), summing to 2.5 min.", "Gaussian-process model of a hybrid's correction to the bands, 3 runs: 1 s each on 4 vCPUs (AMD EPYC), summing to 3 s.", "HSE06+SOC single point with band energies, 3 runs (36 atoms, 18 k-points, light settings): from 74 s (bands at 9 k-points) to 83 s (bands at 12 k-points) on 32 vCPUs (Intel Xeon), summing to 3.9 min.", "r²SCAN+SOC single point with band energies, 2 runs (36 atoms, 36 k-points): 91 s (bands at 92 k-points) and 2.1 min (bands at 93 k-points) on 16 vCPUs (Intel Xeon).", "BoltzTraP2, band interpolation and Boltzmann transport, 3 runs (36 atoms, 8 bands): from 17 s to 23 s (both of those: 276 irreducible k-points) on 4 vCPUs (AMD EPYC), summing to 63 s.", "BoltzTraP2, band interpolation and search for valleys (36 atoms, 8 bands, 97 irreducible k-points): 3 s on 4 vCPUs (AMD EPYC).", "Together these used 3.9 vCPU-hours."]}}